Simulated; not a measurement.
{"formula": "LaH2", "space_group": "Fm-3m", "property": "relaxed structure and ground state", "method": {"name": "vdW-DF-cx", "program": "VASP 6.6.1", "in_general": "The crystal is relaxed with density functional theory in VASP, a plane-wave PAW code, using vdW-DF-cx, a nonlocal van der Waals functional, with spin. DFT starts from a learned potential's guess (PET-MAD or PET-OMat) where that lies near the starting structure, and from the starting structure too where the guess goes far. A few collinear magnetic orders are tried wherever a moment survives, and the relaxation keeps the starting symmetry unless such an order lowers it. All this is at 0 K, for perfectly ordered crystals, without zero-point energy, spin–orbit coupling or a Hubbard U. VASP gives the energies, forces and stresses, and our own optimiser moves the atoms and the cell, with the stress corrected for the finite cutoff."}, "values": {"volume_Å3_per_atom": 14.71, "density_g_per_cm3": 5.3, "formation_energy_eV_per_atom": -0.655, "band_gap_eV": 0.0, "magnetic_order": "none"}, "structure": {"cell": {"a": 5.609}, "sites": [["La", "4a", 0, 0, 0], ["H", "8c", 0.25, 0.25, 0.25]], "relaxed_in": "vdW-DF-cx", "starting_structure": "a measured one from the Crystallography Open Database", "before_relaxation": {"space_group": "Fm-3m", "cell": {"a": 5.658}, "sites": [["La", "4a", 0, 0, 0], ["H", "8c", 0.25, 0.25, 0.25]]}}, "measured": ["Measured at an unlisted temperature: a = 5.658 Å (Zeitschrift für Physikalische Chemie (Frankfurt Am Main) 114, 45, 1979; COD 1538926). The relaxed volume is 2.6% smaller."], "notes_on_the_results": {"notes": ["Relaxed LaH₂: space group Fm-3m, 3 atoms in the primitive cell, 14.71 Å³ per atom, 5.30 g/cm³", "Neighbours: La has 8 H at 2.43 Å and 12 La at 3.97 Å [LaH₈ cube]. H has 4 La at 2.43 Å.", "Formation energy: −0.655 eV per atom, from double hcp La (space group P6_3/mmc) and H₂ molecules.", "Magnetism: no moments. No lower state came from starting with parallel spins. The first, coarse run had moments, which died in the relaxation.", "Band gap (vdW-DF-cx): none, so it is a metal. The density of states at the Fermi level, averaged over about 0.1 eV, is 0.32 per eV per atom."]}, "run_times": {"this_calculation": ["VASP, vdW-DF-cx single point, 3 runs (3 atoms, light settings): from 19 s (8×8×8 k-mesh, spin-polarised) to 74 s (8×8×8 k-mesh) on 16 vCPUs (Intel Xeon), summing to 2.2 min.", "The learned potential PET-OMat, finite-difference Hessian to precondition DFT's relaxation, 3 runs (3 atoms): 10 to 11 s each on 4 vCPUs (AMD EPYC), summing to 32 s.", "VASP, vdW-DF-cx relaxation, 3 runs (3 atoms, 3 steps): from 45 s (14×14×14 k-mesh) to 61 s (432 k-points, spin-polarised) on 16 vCPUs, summing to 2.7 min.", "VASP, vdW-DF-cx single point with band energies (3 atoms, 1,024 k-points, bands at 96 k-points): 31 s on 16 vCPUs (AMD EPYC).", "Together these used 88 vCPU-minutes."]}}